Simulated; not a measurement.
{"formula": "SnSe", "space_group": "R3m", "property": "Bader charges", "method": {"name": "r²SCAN+rVV10, with Bader's analysis of the density", "program": "our DFT code", "known_error": "In our tests on over 100 crystals, our DFT code's and VASP's mean charges of an element differed by 0.01 e in the median, and by about 0.3 e at most, in perchlorates, where our DFT code's match a calculation with all the electrons."}, "notes": ["A Bader charge is not an oxidation state: in a salt it's usually smaller, and in an alloy it also counts how the atoms share the space.", "Our own script averages the atoms' charges, and gives any maximum of the density on a bond between two like atoms of a non-metal or metalloid to those atoms.", "The values leave out spin–orbit coupling.", "The remaining notes are on the crystal's structure and ground state.", "With spin–orbit coupling a gap in r²SCAN+rVV10 is usually too narrow, so it needn't be nearer the real one than the gap without."], "caution": "The crystal's structure or ground state is in some doubt; see the notes after the results.", "values": {"mean_charges_e": {"Sn": 0.91, "Se": -0.91}, "mean_basin_volumes_Å3": {"Sn": 23.8, "Se": 30.2}}, "structure": {"cell": {"a": 4.224, "c": 10.494}, "sites": [["Sn", "3a", 0, 0, 0], ["Se", "3a", 0, 0, 0.4836]], "relaxed_in": "r²SCAN+rVV10", "starting_structure": "a calculated one from the Alexandria database"}, "ground_state": {"method": "r²SCAN+rVV10", "program": "our DFT code", "energy_above_hull_meV_per_atom": 40, "magnetic_order": "none"}, "notes_on_the_results": {"notes": ["The remaining notes are on the crystal's structure and ground state.", "The crystal lies 40 meV per atom above another structure of this formula, one from the Materials Project in space group Pnma.", "In r²SCAN+rVV10, a gap as narrow as this crystal's is often half the real one, or less."]}, "run_times": {"this_property": ["Our DFT code, r²SCAN+rVV10 single point with Bader charges (2 atoms, 9×9×9 k-mesh): 7 s on 4 vCPUs (AMD EPYC)."]}}